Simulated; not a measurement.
{"formula": "BiCu3S3", "space_group": "P2_12_12_1", "property": "point defect", "of": {"defect": "Mg on Cu's site", "site": ["Cu", "4a", 0.0645, 0.1734, 0.5962]}, "method": {"name": "r²SCAN supercell at one k-point, searched from several starting structures in PBEsol, corrected for its size, and set against HSE06's band edges", "program": "VASP 6.6.1, with our DFT code for the band edges and the permittivity, and pydefect 0.10.1 for the correction"}, "notes": ["This Mg has its usual valence at a charge of +1, so at −1 the last electrons may be trapped on the host's atoms beside it, or lie in its own 3s shell. Only the nearest neighbours are listed, so longer bonds may be left out.", "The remaining notes are on the crystal's structure and ground state.", "r²SCAN puts Cu's and Ag's filled d levels too high, so such a compound's gap is typically 0.6 to 1.1 eV too narrow, and can close.", "With spin–orbit coupling a gap in r²SCAN is usually too narrow, so it needn't be nearer the real one than the gap without."], "caution": "The crystal's structure or ground state is in some doubt; see the notes after the results.", "structure": {"cell": {"a": 6.659, "b": 7.73, "c": 10.46}, "sites": [["Bi", "4a", 0.1232, 0.1961, 0.263], ["Cu", "4a", 0.0256, 0.5599, 0.5417], ["Cu", "4a", 0.0645, 0.1734, 0.5962], ["Cu", "4a", 0.1282, 0.3637, 0.9145], ["S", "4a", 0.0932, 0.8088, 0.4271], ["S", "4a", 0.1019, 0.8271, 0.0585], ["S", "4a", 0.118, 0.5514, 0.7491]], "relaxed_in": "r²SCAN", "starting_structure": "a measured one from the Crystallography Open Database"}, "values": {"host_band_gap_eV": 1.71, "stable_charges": [1, -1], "transition_levels": [{"charges": "+1/-1", "above_valence_band_eV": 1.49, "below_conduction_band_eV": 0.22}], "formation_energy_with_fermi_level_at_valence_band_top_eV": {"+1": 0.02, "-1": 3.0}, "formation_energy_with_fermi_level_in_mid_gap_eV": 0.87, "growth_for_these_energies": {"favours_the_defect": "most", "chemical_potentials_from_elements_at_0_K_eV": {"Mg": -2.69, "Cu": 0.0}, "in_equilibrium_with": ["the phases into which the crystal would decompose, in its place", "elemental Cu", "solid Cu₃S₂ (structure by analogy)", "solid MgS from the Materials Project"]}}, "ground_state": {"method": "r²SCAN", "program": "our DFT code", "energy_above_hull_meV_per_atom": 12, "magnetic_order": "none"}, "notes_on_the_results": {"notes": ["Charges from +1 to −1 were calculated, in a supercell of 56 atoms whose images lie 10.2 Å apart. There, at one mean-value k-point, away from Γ, VASP relaxed 13 defect structures with PBEsol, and then, with r²SCAN, the best at each charge that the defect held. A relaxation stops, often at its first step in the second functional, once it is predicted to gain under 4 meV more in the first or 8 meV in the second, and that gain is counted. One that runs out of steps may have up to 50 meV left. The size correction (after Kumagai and Oba) uses a static permittivity of 12.9 to 15.9 by axis. Of three sites it is on the one that is lowest at a charge of +1, by 0.15 and 0.26 eV in PBEsol. Its other charges were started only there, and on another site its levels may differ.", "Aligned by the mean electrostatic potential, HSE06's valence-band top lies 0.70 eV below r²SCAN's, and its conduction-band bottom level with r²SCAN's, whose gap is 1.00 eV with the supercell's settings. These values leave out spin–orbit coupling, which narrows the ground state's gap by 0.38 eV. Unless it is said below, a deep level stays put while those edges move, so its depth changes by that edge's shift.", "The level (+1/−1) takes more than one electron at once (negative U), and there the charge 0 lies 0.16 eV higher by a hydrogen-like estimate.", "At a charge of +1, it has 4 S at 2.40 to 2.57 Å and 1 Cu at 2.83 Å, where Cu had 3 S at 2.23 to 2.29 Å and 1 Cu at 2.72 Å (of which 1 Cu is now 3.36 Å away), and lies 0.6 Å off the site. At a charge of −1, it has 4 S at 2.37 to 2.57 Å and 1 Cu at 2.83 Å, where Cu had 3 S at 2.23 to 2.29 Å and 1 Cu at 2.72 Å, and lies 1.0 Å off the site, and one Bi atom has moved 0.8 Å away from the defect's site.", "These energies put the crystal 12 meV per atom above its competing phases of other formulas, which is within the functional's error, so it is taken as level with them, which narrows the chemical potentials' range or fixes them.", "The remaining notes are on the crystal's structure and ground state.", "The ground state's band edges weren't searched for again with spin–orbit coupling, so its gap with that may be too wide."], "on_the_method": {"known_error": "Twenty donors' levels were 0.15 eV from measured ones on average, but the seven deeper than 0.1 eV were 0.4 off and the worst 1.4; formation energies were 0.5 eV off for Schottky and Frenkel pairs, nearly all in halides, and a like calculation of neutral oxygen vacancies was 0.8 eV off."}}, "run_times": {"this_property": ["Our DFT code, r²SCAN single point (28 atoms, 24 k-points): 42 s on 4 vCPUs (AMD EPYC).", "Our DFT code, HSE06 single point with band energies (28 atoms, 36 k-points, bands at 4 k-points): 11 min on 32 vCPUs (Intel Xeon).", "Our DFT code, r²SCAN single point with band energies (28 atoms, 54 k-points, bands at 4 k-points): 18 s on 16 vCPUs (Intel Xeon).", "Our DFT code, r²SCAN DFPT Γ-point phonons, permittivity and Born charges with their ground state (28 atoms, 54 k-points, further k-points of its own for the field's response): 6.0 min on 16 vCPUs (AMD EPYC).", "pydefect, finite-size charge corrections, 12 runs: 2 to 3 s each on 4 vCPUs (AMD EPYC), summing to 26 s.", "Its runs, timed or not, include those on the perfect crystal, and any on an element, but not those behind its hull of competing phases."]}}